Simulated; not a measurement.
{"formula": "Sr3Mn2Cu2Sb4", "space_group": "P-3m1", "property": "relaxed structure and formation energy", "method": {"name": "r²SCAN+rVV10", "program": "dft"}, "notes": ["A learned potential took the relaxation's first steps, and DFT finished it. No distortion of lower symmetry was looked for, except any that an order of spins or orbitals brings, so the crystal may be unstable against one.", "The values with spin–orbit coupling rest on a further run, with no atom moved and the spins started along c. All the others leave it out.", "The hull is built from a list of measured and predicted phases of these elements, in the same method. Most of those were relaxed by a learned potential and then loosely by DFT, which in a few left the potential's cell as it was.", "In our tests the cohesive energies of 22 transition metals missed by 0.4 eV per atom on average, and a compound carries its elements' errors in proportion.", "A label such as Sr1 counts that element's sites, in the structure's order.", "Our list of phases has no other structure of this formula, so none was compared.", "Its gap is called direct or indirect in the zone of the magnetic cell, which is twice as large as the crystal's primitive cell and folds its bands.", "r²SCAN+rVV10 can choose the wrong magnetic order, or give one to a crystal that really has none."], "caution": "Some of these results are doubtful; see the notes after them.", "values": {"formation_energy_eV_per_atom": -0.753, "energy_above_hull_meV_per_atom": 1, "cohesive_energy_eV_per_atom": 3.68, "band_gap_eV": 0.09, "gap_is_direct": false, "least_direct_gap_eV": 0.97, "density_g_per_cm3": 5.61, "volume_Å3_per_atom": 26.58, "magnetic_order": "antiferromagnetic", "kind_of_order_is_decided_in_this_method": true, "net_moment_μB_per_formula_unit": 0.0, "formation_energy_with_spin_orbit_eV_per_atom": -0.752, "band_gap_with_spin_orbit_eV": 0.0, "dimensions_of_bonding": 3, "is_polar": false, "nearest_neighbours_Å": {"Cu–Sb": 2.61, "Mn–Sb": 2.71, "Sr–Sb": 3.33}, "neighbours": {"Sr1": "6 Sb at 3.41 Å and 6 Cu at 3.42 Å", "Sr2": "6 Sb (3 at 3.33 and 3 at 3.41 Å) and 3 Cu at 3.39 Å", "Mn": "4 Sb (1 at 2.71 and 3 at 2.77 Å) and 3 Mn at 3.15 Å", "Cu": "3 Sb at 2.61 Å and 6 Sr (3 at 3.39 and 3 at 3.42 Å)", "Sb1": "3 Cu at 2.61 Å and 6 Sr at 3.41 Å", "Sb2": "4 Mn (1 at 2.71 and 3 at 2.77 Å) and 3 Sr at 3.33 Å"}, "shortest_distances_of_other_pairs_Å": {"Sr–Mn": 3.97}, "lowest_mixture_of_other_formulas": [{"formula": "SrCuSb", "space_group": "P6_3/mmc", "share_of_atoms": 0.545, "formation_energy_eV_per_atom": -0.83, "structure_is_from": "the Materials Project"}, {"formula": "SrMn2Sb2", "space_group": "P-3m1", "share_of_atoms": 0.455, "formation_energy_eV_per_atom": -0.662, "structure_is_from": "the Materials Project"}], "energy_above_that_mixture_meV_per_atom": 1}, "structure": {"cell": {"a": 4.517, "c": 16.543}, "sites": [["Sr", "1a", 0, 0, 0], ["Sr", "2c", 0, 0, 0.2651], ["Mn", "2d", "1/3", "2/3", 0.4464], ["Cu", "2d", "1/3", "2/3", 0.8662], ["Sb", "2d", "1/3", "2/3", 0.1325], ["Sb", "2d", "1/3", "2/3", 0.61]], "relaxed_in": "r²SCAN+rVV10", "before_relaxation": {"source": "a calculated one from the Alexandria database", "space_group": "P-3m1", "cell": {"a": 4.541, "c": 16.75}, "sites": [["Sr", "1a", 0, 0, 0], ["Sr", "2c", 0, 0, 0.2664], ["Mn", "2d", "1/3", "2/3", 0.4435], ["Cu", "2d", "1/3", "2/3", 0.8645], ["Sb", "2d", "1/3", "2/3", 0.1328], ["Sb", "2d", "1/3", "2/3", 0.6082]]}}, "notes_on_the_results": {"notes": ["The formation energy is relative to fcc Sr (ferromagnetic in r²SCAN+rVV10, unlike the real metal; the moments lower that metal by about 8 meV per Sr atom), antiferromagnetic δ-Mn (lower in r²SCAN+rVV10 than its usual form), fcc Cu and rhombohedral Sb.", "With spin–orbit coupling it has no gap, as the valence and conduction bands overlap by at least 0.04 eV.", "Calculated moments can open a gap as narrow as this crystal's in one that is really a metal, as r²SCAN's do in TaSe₂, though a real gap may also be wider."], "on_the_method": {"known_error": "On compounds with a large volume per atom in our tests, it missed measured formation enthalpies by 0.06 eV per atom and volumes by 1.7% on average. Its competing phases and elements may have used any of our builds. Put on one zero, their energies agreed within 0.13 meV per atom in nine of ten, but about one magnetic run in fifty ended in another state."}}, "run_times": {"relaxation_and_ground_state": ["The learned potential PET-OMat, first guess at the structure, which DFT may not use (11 atoms): 7 s on 4 vCPUs (AMD EPYC).", "r²SCAN+rVV10 single point (11 atoms, 36 k-points, spin-polarised): 20 s on 4 vCPUs (Intel Xeon).", "r²SCAN+rVV10 single point, 14 runs (spin-polarised): from 7 s (11 atoms, 225 k-points, light settings) to 2.8 min (44 atoms, 72 k-points, light settings) on 16 vCPUs, summing to 9.8 min.", "r²SCAN+rVV10 relaxation, 2 runs (spin-polarised, 5 steps): 19 s (22 atoms, 49 k-points) and 29 s (11 atoms, 192 k-points) on 16 vCPUs (Intel Xeon).", "r²SCAN+rVV10 single point with band energies, 4 runs (22 atoms, spin-polarised): from 35 s (64 k-points, bands at 9 k-points) to 78 s (225 k-points, bands at 15 k-points) on 16 vCPUs, summing to 3.8 min.", "r²SCAN+rVV10+SOC single point with band energies (22 atoms, 64 k-points, bands at 9 k-points): 63 s on 16 vCPUs (Intel Xeon).", "Together these used 4.1 vCPU-hours."]}}